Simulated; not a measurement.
{"formula": "CsNaInI3", "space_group": "P2_1/m", "property": "relaxed structure and formation energy", "method": {"name": "r²SCAN+rVV10", "program": "our DFT code"}, "notes": ["A learned potential took the relaxation's first steps, and DFT finished it. No distortion of lower symmetry was looked for, except any that an order of spins or orbitals brings, so the crystal may be unstable against one.", "The values with spin–orbit coupling rest on a further run, with no atom moved. All the others leave it out. In our tests on six compounds, our DFT code and VASP differed by 0.01 eV per atom on average in the coupling's effect on the formation energy.", "The hull is built from a list of measured and predicted phases of these elements, in the same method. Most of those were relaxed by a learned potential and then loosely by DFT, which in a few left the potential's cell as it was.", "A label such as I1 counts that element's sites, in the structure's order.", "The formation energy is relative to bcc Cs, bcc Na, fcc In and solid I₂.", "Our list of phases has no other structure of this formula, so none was compared.", "The gap of a halide in r²SCAN+rVV10 is typically 25 to 35% too narrow, by our tests."], "structure": {"cell": {"a": 9.085, "b": 5.358, "c": 11.454, "beta": 112.58}, "sites": [["Cs", "2e", 0.2397, 0.25, 0.2678], ["Na", "2e", 0.1564, 0.25, 0.6415], ["In", "2e", 0.6923, 0.25, 0.1199], ["I", "2e", 0.0859, 0.25, 0.8914], ["I", "2e", 0.5282, 0.25, 0.8213], ["I", "2e", 0.7849, 0.25, 0.4818]], "relaxed_in": "r²SCAN+rVV10", "before_relaxation": {"source": "a calculated one from the Alexandria database", "space_group": "P2_1/m", "cell": {"a": 9.865, "b": 5.345, "c": 11.567, "beta": 110.41}, "sites": [["Cs", "2e", 0.2216, 0.25, 0.2484], ["Na", "2e", 0.15, 0.25, 0.6327], ["In", "2e", 0.6772, 0.25, 0.117], ["I", "2e", 0.0953, 0.25, 0.883], ["I", "2e", 0.5198, 0.25, 0.8136], ["I", "2e", 0.8032, 0.25, 0.4873]]}}, "values": {"formation_energy_eV_per_atom": -1.198, "energy_above_hull_meV_per_atom": 68, "cohesive_energy_eV_per_atom": 2.68, "band_gap_eV": 2.59, "gap_is_direct": false, "least_direct_gap_eV": 2.82, "density_g_per_cm3": 4.2, "volume_Å3_per_atom": 42.9, "magnetic_order": "none", "formation_energy_with_spin_orbit_eV_per_atom": -1.184, "band_gap_with_spin_orbit_eV": 2.52, "least_direct_gap_with_spin_orbit_eV": 2.73, "dimensions_of_bonding": 3, "is_polar": false, "nearest_neighbours_Å": {"In–I": 3.16, "Na–I": 3.16, "Cs–I": 3.78}, "neighbours": {"Cs": "8 I (7 at 3.78 to 3.99 and 1 at 4.61 Å), 1 In at 4.60 Å and 1 Na at 4.62 Å", "Na": "5 I (2 at 3.16, 2 at 3.17 and 1 at 3.21 Å) and 2 In at 3.69 Å [NaI₅ trigonal bipyramid]", "In": "5 I (1 at 3.16, 2 at 3.38 and 2 at 3.56 Å) and 2 Na at 3.69 Å [1 more I at 3.90 Å]", "I1": "1 Na at 3.16 Å, 2 In at 3.38 Å and 3 Cs (2 at 3.89 and 1 at 3.99 Å)", "I2": "3 In (1 at 3.16 and 2 at 3.56 Å), 1 Na at 3.21 Å and 2 Cs at 3.78 Å", "I3": "3 Na (1 at 3.16 and 2 at 3.17 Å) and 3 Cs (2 at 3.99 and 1 at 4.61 Å)"}, "lowest_mixture_of_other_formulas": [{"formula": "CsI", "space_group": "Pm-3m", "share_of_atoms": 0.333, "formation_energy_eV_per_atom": -1.802, "structure_is_from": "the Materials Project"}, {"formula": "InI", "space_group": "Cmcm", "share_of_atoms": 0.333, "formation_energy_eV_per_atom": -0.522, "structure_is_from": "the Materials Project"}, {"formula": "NaI", "space_group": "Fm-3m", "share_of_atoms": 0.333, "formation_energy_eV_per_atom": -1.472, "structure_is_from": "the Materials Project"}], "energy_above_that_mixture_meV_per_atom": 68}, "notes_on_the_results": {"notes": ["Through its 5 I, Na shares edges with 2 Na and 2 In, and corners with 2 Na (Na–I–Na 115°) and 1 In. Through its 5 I, In shares edges with 2 Na and 4 In, and a corner with 1 Na. That count leaves out Cs.", "No moments survive from a start with parallel spins.", "The band gap is indirect, from a point near k = (0.01, 0.34, −0.01) to a point near k = (0.22, 0, −0.59). The least direct gap lies at a point near k = (0.42, 0, −0.58). Here k is in the reciprocal axes of the conventional cell."], "on_the_method": {"known_error": "On compounds with a large volume per atom in our tests, it missed measured formation enthalpies by 0.06 eV per atom and volumes by 1.7% on average. Its competing phases and elements may have used any of our builds. Put on one zero, their energies agreed within 0.13 meV per atom in nine of ten, but about one magnetic run in fifty ended in another state."}}, "run_times": {"relaxation_and_ground_state": ["The learned potential PET-MAD, first guess at the structure, which DFT may not use (12 atoms): 10 s on 4 vCPUs (AMD EPYC).", "Our DFT code, r²SCAN+rVV10 single point, 2 runs (12 atoms): 14 s (12 k-points) and 44 s (24 k-points, spin-polarised) on 4 vCPUs (Intel Xeon).", "Our DFT code, r²SCAN+rVV10 relaxation, 2 runs (12 atoms): 14 s (96 k-points, 2 steps) and 36 s (24 k-points, 11 steps) on 16 vCPUs (Intel Xeon).", "Our DFT code, r²SCAN+rVV10 single point with band energies, 3 runs (12 atoms, 24 k-points): from 9 s (bands at 26 k-points) to 19 s (bands at 57 k-points) on 16 vCPUs (Intel Xeon), summing to 43 s.", "Our DFT code, r²SCAN+rVV10+SOC single point with band energies (12 atoms, 12 k-points, bands at 15 k-points): 25 s on 16 vCPUs (Intel Xeon).", "Together these used 36 vCPU-minutes."]}}